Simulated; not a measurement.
{"formula": "Rh2Sb", "space_group": "Pnma", "property": "relaxed structure and formation energy", "method": {"name": "r²SCAN", "program": "dft", "known_error": "On compounds other than oxides and halides in our tests, it missed measured formation enthalpies by 0.06 eV per atom and volumes by 1.6% on average. Its competing phases and elements may have used one too. Put on one zero, their energies agreed within 0.13 meV per atom in nine of ten, but about one magnetic run in fifty ended in another state."}, "notes": ["A learned potential took the relaxation's first steps, and DFT finished it. No distortion of lower symmetry was looked for, except any that an order of spins or orbitals brings, so the crystal may be unstable against one.", "The values with spin–orbit coupling rest on a further run, with no atom moved. All the others leave it out.", "The hull is built from a list of measured and predicted phases of these elements, in the same method. Most of those were relaxed by a learned potential and then loosely by DFT, which in a few left the potential's cell as it was.", "In our tests the cohesive energies of 22 transition metals missed by 0.4 eV per atom on average, and a compound carries its elements' errors in proportion.", "The states at the Fermi level are averaged over about 0.1 eV.", "A label such as Rh1 counts that element's sites, in the structure's order.", "The formation energy is relative to fcc Rh and rhombohedral Sb."], "structure": {"cell": {"a": 5.803, "b": 4.171, "c": 7.971}, "sites": [["Rh", "4c", 0.04, 0.25, 0.1987], ["Rh", "4c", 0.1583, 0.25, 0.5691], ["Sb", "4c", 0.2171, 0.25, 0.8917]], "relaxed_in": "r²SCAN", "before_relaxation": {"source": "a measured one from the Crystallography Open Database", "space_group": "Pnma", "cell": {"a": 5.736, "b": 4.181, "c": 7.949}, "sites": [["Rh", "4c", 0.0409, 0.25, 0.2032], ["Rh", "4c", 0.1616, 0.25, 0.5677], ["Sb", "4c", 0.2139, 0.25, 0.8921]]}}, "values": {"formation_energy_eV_per_atom": -0.37, "energy_above_hull_meV_per_atom": 4, "cohesive_energy_eV_per_atom": 4.85, "band_gap_eV": 0.0, "states_at_fermi_level_per_eV_per_atom": 0.62, "unenhanced_sommerfeld_coefficient_mJ_per_K2_per_mol_of_atoms": 1.45, "density_g_per_cm3": 11.28, "volume_Å3_per_atom": 16.08, "magnetic_order": "none", "formation_energy_with_spin_orbit_eV_per_atom": -0.362, "band_gap_with_spin_orbit_eV": 0.0, "states_at_fermi_level_with_spin_orbit_per_eV_per_atom": 0.62, "dimensions_of_bonding": 3, "is_polar": false, "nearest_neighbours_Å": {"Rh–Sb": 2.58}, "neighbours": {"Rh1": "5 Sb (1 at 2.65, 2 at 2.66 and 2 at 2.95 Å) and 8 Rh at 2.91 to 3.08 Å", "Rh2": "5 Sb (4 at 2.58 to 2.62 and 1 at 3.26 Å) and 8 Rh at 2.91 to 3.08 Å", "Sb": "10 Rh at 2.58 to 3.26 Å"}, "shortest_distances_of_other_pairs_Å": {"Sb–Sb": 3.68}, "lowest_mixture_of_other_formulas": [{"formula": "Rh3Sb2", "space_group": "Cmcm", "share_of_atoms": 0.833, "formation_energy_eV_per_atom": -0.449, "structure_is_from": "our own calculations"}, {"formula": "Rh", "share_of_atoms": 0.167}], "energy_above_that_mixture_meV_per_atom": 4}, "measured": ["Measured at an unlisted temperature: a = 5.736 Å, b = 4.181 Å and c = 7.949 Å (Zeitschrift für Naturforschung B 45, 947, 1990; COD 7222905). The relaxed volume is 1.2% larger. In the measured cell, the relaxed fractional coordinates put every atom within 0.04 Å of its measured place.", "Measured: volume 15.89 Å³/atom (diffraction)."], "notes_on_the_results": {"notes": ["Another structure of this formula, one built by analogy with a form of Rh₂As, in space group Fm-3m, lies 3 meV per atom below the crystal, which counts as a tie, and its volume is about 12% larger.", "The relaxed crystal is itself among the listed phases, one from the Materials Project, and the Materials Project or the COD lists a sample in its space group.", "No lower state came from starting with parallel or opposed spins."]}, "run_times": {"relaxation_and_ground_state": ["r²SCAN single point, 9 runs (12 atoms): from 15 s (48 k-points, spin-polarised) to 44 s (180 k-points, spin-polarised, light settings) on 4 vCPUs (AMD EPYC), summing to 4.5 min.", "r²SCAN single point, 3 runs (12 atoms): from 9 s (180 k-points, spin-polarised, light settings) to 12 s (480 k-points) on 16 vCPUs (AMD EPYC), summing to 32 s.", "r²SCAN relaxation (12 atoms, 210 k-points, 5 steps): 7 s on 16 vCPUs (AMD EPYC).", "r²SCAN single point with band energies (12 atoms, 240 k-points, bands at 212 k-points): 14 s on 16 vCPUs (AMD EPYC).", "r²SCAN single point with density of states (12 atoms, 108 k-points, 864-point k-mesh for the density of states): 9 s on 16 vCPUs (AMD EPYC).", "r²SCAN+SOC single point with density of states (12 atoms, 108 k-points, 864-point k-mesh for the density of states): 39 s on 16 vCPUs (AMD EPYC).", "Together these used 45 vCPU-minutes."]}}